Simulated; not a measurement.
{"formula": "Sc2ZrZnC", "space_group": "P4/mmm", "property": "plasma frequency and Fermi velocity", "method": {"name": "r²SCAN", "program": "The DFT code and BoltzTraP2 26.3.1", "known_error": "In our tests on 28 metals, its plasma frequencies missed the measured ones by 13% in the median and were mostly too high, most of all in the magnets Fe and FeSn, at 1.7 and 2.6 times the measured."}, "notes": ["BoltzTraP2 interpolated the bands from 224 irreducible k-points. The sums over the Fermi surface are at 300 K, without spin–orbit coupling. The plasma frequency is Drude's, unscreened. All electrons are taken to have one mean free path λ, which isn't calculated. Correlations that make electrons heavier are left out."], "structure": {"cell": {"a": 4.456, "c": 4.55}, "sites": [["Sc", "2e", 0, 0.5, 0.5], ["Zr", "1a", 0, 0, 0], ["Zn", "1c", 0.5, 0.5, 0], ["C", "1b", 0, 0, 0.5]], "relaxed_in": "r²SCAN", "starting_structure": "a calculated one from the Alexandria database"}, "values": {"plasma_frequency_eV": 1.95, "rms_fermi_velocity_1e5_m_per_s": 2.57, "resistivity_times_mean_free_path_1e-16_ohm_m2": 35.5, "lowest_plasma_frequency_eV": 1.86, "highest_plasma_frequency_eV": 2.1, "resistivity_times_mean_free_path_along_best_axis_1e-16_ohm_m2": 31.5, "resistivity_times_mean_free_path_along_worst_axis_1e-16_ohm_m2": 37.9}, "ground_state": {"method": "r²SCAN", "program": "dft", "energy_above_hull_meV_per_atom": 65, "magnetic_order": "none"}, "notes_on_the_results": {"notes": ["The plasma frequency is 1.86 eV in the ab plane and 2.10 along c, with a root mean square of 1.95. On their own k-mesh, these sums have 0.40 states per eV and atom at the Fermi level.", "The resistivity times λ is 37.9 × 10⁻¹⁶ Ω m² in the ab plane and 31.5 along c, with a harmonic mean of 35.5."]}, "run_times": {"this_property": ["r²SCAN single point with band energies, 3 runs (5 atoms, 490 k-points): from 8 s (bands at 90 k-points) to 13 s (bands at 320 k-points) on 4 vCPUs (AMD EPYC), summing to 31 s.", "BoltzTraP2, band interpolation and Boltzmann transport, 2 runs (5 atoms, 5 bands): 3 s (90 irreducible k-points) and 3 s (224 irreducible k-points) on 4 vCPUs (AMD EPYC).", "Together these used 2.5 vCPU-minutes."]}}